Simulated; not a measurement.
{"formula": "K2Li2SeS", "space_group": "P4mm", "property": "effective masses", "method": {"name": "r²SCAN without spin–orbit coupling or phonons, as the bare bands' conductivity masses, averaged over each edge's carriers at 300 K", "program": "The DFT code and BoltzTraP2 26.3.1", "known_error": "In our tests against HSE06 with spin–orbit coupling, r²SCAN's mean masses were 8% off for the electrons of 12 semiconductors and 13% off for the holes of nine, which were mostly too light."}, "notes": ["A carrier's mass is the harmonic mean over directions.", "The distance to the next band is the least at one k-point, among the states within 0.1 eV of the edge.", "Spin–orbit coupling splits a degenerate valence top, and can make the holes' density-of-states mass lighter.", "The remaining notes are on the crystal's structure and ground state.", "The gap in r²SCAN is typically 20 to 30% too narrow, by our tests."], "structure": {"cell": {"a": 4.404, "c": 7.097}, "sites": [["K", "1a", 0, 0, 0], ["K", "1b", 0.5, 0.5, 0.3196], ["Li", "2c", 0.5, 0, 0.6718], ["Se", "1a", 0, 0, 0.4733], ["S", "1b", 0.5, 0.5, 0.8536]], "relaxed_in": "r²SCAN", "starting_structure": "a calculated one from the Open Quantum Materials Database"}, "values": {"electron_mass_mₑ": 0.35, "electron_masses_by_direction_mₑ": {"in the ab plane": 0.37, "along c": 0.3}, "electron_density_of_states_mass_mₑ": 0.34, "effective_density_of_conduction_states_at_300_K_per_cm3": 5e+18, "conduction_bottom_at": "Γ", "distance_to_the_next_conduction_band_eV": 0.89, "hole_mass_mₑ": 1.5, "hole_masses_by_direction_mₑ": {"in the ab plane": 1.0, "along c": 44}, "hole_density_of_states_mass_mₑ": 4.4, "effective_density_of_valence_states_at_300_K_per_cm3": 2.3e+20, "valence_top_at": "Z", "distance_to_the_next_valence_band_eV": 0.0}, "ground_state": {"method": "r²SCAN", "program": "dft", "energy_above_hull_meV_per_atom": 6, "magnetic_order": "none"}, "notes_on_the_results": {"notes": ["Two bands meet at the valence top, to within 5 meV."]}, "run_times": {"this_property": ["r²SCAN single point with band energies, 5 runs (6 atoms, 64 k-points): from 6 s (bands at 50 k-points) to 10 s (bands at 134 k-points) on 4 vCPUs (AMD EPYC), summing to 39 s.", "r²SCAN single point with band energies, 2 runs (6 atoms, 64 k-points, bands at 320 k-points): 5 to 6 s each on 16 vCPUs (AMD EPYC).", "BoltzTraP2, band interpolation and Boltzmann transport (6 atoms, 4 bands, 559 irreducible k-points): 19 s on 4 vCPUs (Intel Xeon).", "Together these used 6.8 vCPU-minutes."]}}